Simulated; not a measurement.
{"formula": "KPb2Cl5", "space_group": "Pbam", "property": "a calculation that gave no result", "of": "the optical frequencies, with the atoms that move in each", "method": {"name": "lattice dynamics at Γ, starting from the crystal as relaxed in B3LYP", "program": "our DFT code", "in_general": "The harmonic frequencies at the zone centre of the primitive cell are calculated in the ground state's own method and magnetic order, for a metal or an insulator. They leave out the longitudinal shift, anharmonicity and the rest of the zone, so they can't show that a crystal is stable. Against 15 or more crystals' measurements, r²SCAN's and HSE06's highest frequency was typically 2 or 3% off, more if soft. Our DFT code gives the force constants, or VASP the forces on displaced atoms, from which our own scripts take them. The scripts impose the crystal's symmetry and the acoustic sum rule, and find the modes."}, "notes": ["Its times may leave out other runs that it had begun."], "structure": {"cell": {"a": 9.446, "b": 12.648, "c": 8.934}, "sites": [["K", "4g", 0.0937, 0.3291, 0], ["Pb", "4e", 0, 0, 0.2362], ["Pb", "4h", 0.0588, 0.6673, 0.5], ["Cl", "4f", 0, 0.5, 0.2854], ["Cl", "4g", 0.1811, 0.063, 0], ["Cl", "4h", 0.1602, 0.1097, 0.5], ["Cl", "8i", 0.1358, 0.7936, 0.2324]], "relaxed_in": "B3LYP", "starting_structure": "a measured one from the Crystallography Open Database"}, "notes_on_the_results": {"notes": ["It was stopped before it finished."]}, "run_times": {"this_calculation": ["Our DFT code, B3LYP DFPT Γ-point phonons with their ground state, unfinished (32 atoms, 4 k-points): 5.0 h on 16 vCPUs (Intel Xeon)."]}}